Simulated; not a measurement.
{"formula": "SrLa4ON4", "space_group": "I4/m", "property": "effective masses", "method": {"name": "r²SCAN without spin–orbit coupling or phonons, as the bare bands' conductivity masses, averaged over each edge's carriers at 300 K", "program": "The DFT code and BoltzTraP2 26.3.1", "known_error": "In our tests against HSE06 with spin–orbit coupling, r²SCAN's mean masses were 8% off for the electrons of 12 semiconductors and 13% off for the holes of nine, which were mostly too light."}, "notes": ["A carrier's mass is the harmonic mean over directions.", "The distance to the next band is the least at one k-point, among the states within 0.1 eV of the edge.", "Coordinates of k are in the reciprocal axes of the conventional cell."], "caution": "Some of these results are doubtful; see the notes after them.", "values": {"electron_mass_mₑ": 0.5, "electron_masses_by_direction_mₑ": {"in the ab plane": 0.55, "along c": 0.44}, "electron_density_of_states_mass_mₑ": 1.0, "effective_density_of_conduction_states_at_300_K_per_cm3": 2.5e+19, "conduction_bottom_at": "zone-boundary point k = (0.5, 0.5, 0)", "distance_to_the_next_conduction_band_eV": 0.72, "hole_mass_mₑ": 0.97, "hole_masses_by_direction_mₑ": {"in the ab plane": 7.2, "along c": 0.36}, "hole_density_of_states_mass_mₑ": 4.9, "effective_density_of_valence_states_at_300_K_per_cm3": 2.7e+20, "valence_top_at": "near k = (0.67, 0, 0)", "distance_to_the_next_valence_band_eV": 0.01}, "structure": {"cell": {"a": 8.378, "c": 5.26}, "sites": [["Sr", "2a", 0, 0, 0], ["La", "8h", 0.1967, 0.3998, 0], ["O", "2b", 0, 0, 0.5], ["N", "8h", 0.1035, 0.6848, 0]], "relaxed_in": "r²SCAN", "starting_structure": "a calculated one, made by putting other elements into a structure from the Materials Project or the Crystallography Open Database and relaxing it with the learned potential PET-OMat"}, "ground_state": {"method": "r²SCAN", "program": "dft", "energy_above_hull_meV_per_atom": 20, "magnetic_order": "none"}, "notes_on_the_results": {"notes": ["HSE06 puts the valence top at zone-boundary point k = (0.5, 0.5, 0), so the holes' masses may differ from these.", "The remaining notes are on the crystal's structure and ground state.", "At its size, the gap in r²SCAN is typically 20 to 40% too narrow, by our tests, and can be under half the real one."]}, "run_times": {"this_property": ["r²SCAN single point with band energies, 2 runs (10 atoms, 160 k-points): 11 s (bands at 50 k-points) and 11 s (bands at 1 k-point) on 4 vCPUs (AMD EPYC).", "r²SCAN single point with band energies, 5 runs (10 atoms, 160 k-points): from 12 s (bands at 320 k-points) to 17 s (bands at 255 k-points) on 16 vCPUs (AMD EPYC), summing to 71 s.", "BoltzTraP2, band interpolation and Boltzmann transport (10 atoms, 9 bands, 752 irreducible k-points): 27 s on 4 vCPUs (AMD EPYC).", "Together these used 22 vCPU-minutes."]}}